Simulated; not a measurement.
{"formula": "Cs2KTlSb2", "space_group": "Ibam", "property": "orbital make-up of the electronic states", "method": {"name": "r²SCAN+rVV10, with Löwdin's projections of the states", "program": "our DFT code", "known_error": "In our tests on 61 crystals, our DFT code and VASP agreed within 0.05 eV on a centre and 1 point on a share nine times in ten, but another choice of orbitals often changes a share by 10 to 60% of itself, and typically moves a centre by 0.1 eV, or by 0.3 for an early metal's d and 0.7 for a metal's p."}, "notes": ["Our DFT code projects the states on free atoms' orbitals, made orthogonal by Löwdin's method, and our own script averages over energy, so counts and shares are approximate.", "A shell's centre is the mean energy of the middle 80% of its filled states, over all its element's atoms, and its marks are the means around their 10% and 90% points. Its count includes its share of the bonds, so a formally empty shell has one too.", "Energies are from the valence-band top, and states are counted down to −17 eV. A shell may have gaps between its marks, so its centre is a mean and needn't be a level. Weight in a distant band can pull a mark far out, and the centre too.", "The shares of the highest filled and the lowest empty state are means over any states that are degenerate with them. Those within 0.3 eV can differ, since a flatter band nearby can outweigh that state.", "The rest of the states lies in shells that aren't named, such as most elements' outer s, or in no orbital, as between the atoms. Most metals' empty p shells aren't projected on, so their neighbours' counts and shares take in part of that weight.", "The empty d shell of Cs isn't projected on, so the other atoms' shares take in part of that weight.", "These states are calculated without spin–orbit coupling, which would split Cs 5p, Sb 5p and Tl 6p.", "The remaining notes are on the crystal's structure and ground state.", "Without spin–orbit coupling, a narrow gap in r²SCAN+rVV10 of a compound of Sb, Te, Hg or Tl can be too wide as well as too narrow.", "With spin–orbit coupling a gap in r²SCAN+rVV10 is usually too narrow, so it needn't be nearer the real one than the gap without."], "values": {"filled_shells": {"Cs 5p": {"electrons_per_atom": 6.0, "centre_eV": -9.61, "lower_mark_eV": -9.8, "upper_mark_eV": -9.2}, "K 3p": {"electrons_per_atom": 6.0, "centre_eV": -14.68, "lower_mark_eV": -14.8, "upper_mark_eV": -14.6}, "Tl 6s": {"electrons_per_atom": 1.4, "centre_eV": -6.08, "lower_mark_eV": -9.4, "upper_mark_eV": -4.9}, "Tl 6p": {"electrons_per_atom": 1.9, "centre_eV": null, "lower_mark_eV": null, "upper_mark_eV": -0.9}, "Sb 5s": {"electrons_per_atom": 1.7, "centre_eV": -8.01, "lower_mark_eV": -9.8, "upper_mark_eV": -5.5}, "Sb 5p": {"electrons_per_atom": 4.1, "centre_eV": -0.98, "lower_mark_eV": -3.5, "upper_mark_eV": -0.3}}, "shares_within_0.3_eV_of_the_valence_band_top_percent": {"Sb 5p": 91, "Tl 6p": 1, "the rest": 8}, "shares_within_0.3_eV_of_the_conduction_band_bottom_percent": {"Sb 5p": 50, "Tl 6s": 24, "Tl 6p": 1, "Sb 5s": 1, "the rest": 24}, "shares_of_the_highest_filled_state_percent": {"Sb 5p": 94, "the rest": 6}, "shares_of_the_lowest_empty_state_percent": {"Sb 5p": 45, "Tl 6s": 24, "Sb 5s": 1, "Tl 6p": 1, "the rest": 30}}, "structure": {"cell": {"a": 7.949, "b": 16.802, "c": 7.684}, "sites": [["Cs", "8j", 0.2512, 0.3313, 0], ["K", "4a", 0, 0, 0.25], ["Tl", "4b", 0.5, 0, 0.25], ["Sb", "8j", 0.2018, 0.5981, 0]], "relaxed_in": "r²SCAN+rVV10", "starting_structure": "a calculated one from the Alexandria database"}, "ground_state": {"method": "r²SCAN+rVV10", "program": "our DFT code", "energy_above_hull_meV_per_atom": 3, "magnetic_order": "none"}, "notes_on_the_results": {"notes": ["Part of Tl 6p lies far down, among the s bands, which pull its lower mark down to −8.9 eV, and can pull its centre too, which comes out at −3.18 eV, so neither is given as a value.", "The highest energy at which Cs 5p holds most of the states is −9.05 eV, with no empty range between that and the next filled states. The highest energy at which K 3p holds most of the states is −14.50 eV, and the next band begins 2.70 eV above that."]}, "run_times": {"this_property": ["Our DFT code, r²SCAN+rVV10 single point with density of states (12 atoms, 5×5×5 k-mesh, 8×8×8 k-mesh for the density of states): 21 s on 16 vCPUs (AMD EPYC)."]}}